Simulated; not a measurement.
{"formula": "GeMoO4", "space_group": "I4_1md", "property": "effective masses", "method": {"name": "r²SCAN+U without spin–orbit coupling or phonons, as the bare bands' conductivity masses, averaged over each edge's carriers at 300 K", "program": "The DFT code and BoltzTraP2 26.3.1", "known_error": "We have no test on magnets, whose masses depend strongly on the functional and the U."}, "notes": ["A carrier's mass is the harmonic mean over directions.", "The distance to the next band is the least at one k-point, among the states within 0.1 eV of the edge.", "A density-of-states mass is that of one band with both spins which would hold as many carriers.", "The moments are held in their order, which a real crystal may have lost at 300 K. Another order, even of nearly the same energy, can halve or double a heavy mass.", "These masses can depend strongly on the U, and with the same U two codes differed by a quarter in one of our tests. Real carriers in such a crystal may hop as small polarons, which are left out.", "Coordinates of k are in the reciprocal axes of the conventional cell.", "The remaining notes are on the crystal's structure and ground state.", "The gap in r²SCAN+U may be too narrow, but a U on Mo or W can also open a gap in a crystal that is really a metal.", "r²SCAN+U can choose the wrong magnetic order, or give one to a crystal that really has none."], "caution": "Some of these results are doubtful; see the notes after them.", "values": {"electron_mass_mₑ": 0.93, "electron_masses_by_direction_mₑ": {"in the ab plane": 0.73, "along c": 2.0}, "electron_density_of_states_mass_mₑ": 0.62, "effective_density_of_conduction_states_at_300_K_per_cm3": 1.2e+19, "conduction_bottom_at": "Γ", "distance_to_the_next_conduction_band_of_its_spin_eV": 1.29, "distance_to_the_conduction_bottom_of_the_other_spin_eV": 1.29, "hole_mass_mₑ": 2.8, "hole_masses_by_direction_mₑ": {"in the ab plane": 2.4, "along c": 4.3}, "hole_density_of_states_mass_mₑ": 4.3, "effective_density_of_valence_states_at_300_K_per_cm3": 2.2e+20, "valence_top_at": "zone-boundary point k = (1, 0, 0)", "distance_to_the_next_valence_band_of_its_spin_eV": 0.0, "distance_to_the_valence_top_of_the_other_spin_eV": 1.4}, "structure": {"cell": {"a": 6.404, "c": 6.113}, "sites": [["Ge", "4a", 0, 0, 0], ["Mo", "4a", 0, 0, 0.4977], ["O", "8b", 0, 0.304, 0.0169], ["O", "8b", 0, 0.3067, 0.485]], "relaxed_in": "r²SCAN+U (U = 2.7 eV on Mo)", "starting_structure": "a calculated one from the Alexandria database"}, "ground_state": {"method": "r²SCAN+U", "program": "dft", "energy_above_hull_meV_per_atom": 32, "magnetic_order": "ferromagnetic"}, "notes_on_the_results": {"notes": ["Two bands of one spin meet at the valence top.", "The real crystal may be a metal, without these band edges.", "The remaining notes are on the crystal's structure and ground state.", "The gap depends on the magnetic order: on the k-points of the final runs in r²SCAN+U, an order with opposed spins at +10.7 meV per Mo has a gap about 0.5 eV wider than the given order's."]}, "run_times": {"this_property": ["r²SCAN+U single point with band energies, 6 runs (12 atoms, 384 k-points, spin-polarised): from 16 s (bands at 59 k-points) to 47 s (bands at 285 k-points) on 16 vCPUs (AMD EPYC), summing to 3.3 min.", "r²SCAN+U single point with band energies (12 atoms, 384 k-points, bands at 1 k-point, spin-polarised): 51 s on 4 vCPUs (AMD EPYC).", "BoltzTraP2, band interpolation and Boltzmann transport (12 atoms, 3 bands, 580 irreducible k-points): 41 s on 4 vCPUs (AMD EPYC).", "Together these used 59 vCPU-minutes."]}}